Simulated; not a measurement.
{"formula": "CaBiRhO6", "space_group": "P-31c", "property": "lattice thermal conductivity", "of": {"temperature_K": 300}, "method": {"name": "harmonic phonons by finite displacements in r²SCAN", "program": "Our DFT code for the forces and phonopy 4.13 for the interpolation, with our own scripts for the force constants and sums", "known_error": "In our tests of r²SCAN, 11 of 136 crystals with a measured structure had an imaginary mode, and in 7 crystals whose lowest mode was at 20i to 73i cm⁻¹, VASP's lay within 9 cm⁻¹ of it."}, "notes": ["The electrons are smeared by 0.15 eV, which weakens any anomaly that comes from the Fermi surface.", "The k-points can move a metal's low modes far: in our tests a denser mesh raised one by half in one metal, and made a large imaginary one real in another.", "The spectrum is that of this magnetic state, and weak moments that the real metal lacks could hide an instability.", "The vibrations are calculated without spin–orbit coupling, which can shift them with such heavy atoms.", "The remaining notes are on the crystal's structure and ground state.", "Without a U, r²SCAN can turn an insulating oxide or halide with moments into a metal.", "The magnetic orders were compared without spin–orbit coupling, which is strong on Rh, and can change which is lowest.", "r²SCAN can give a metal moments that are too large, or that the real one lacks, and can choose the wrong order."], "caution": "Some of these results are doubtful; see the notes after them.", "values": {"conductivity_W_per_m_K": null}, "structure": {"cell": {"a": 5.371, "c": 9.822}, "sites": [["Ca", "2b", 0, 0, 0], ["Bi", "2c", "1/3", "2/3", 0.25], ["Rh", "2d", "2/3", "1/3", 0.25], ["O", "12i", 0.0262, 0.3743, 0.6391]], "relaxed_in": "r²SCAN", "starting_structure": "a calculated one from the Alexandria database"}, "ground_state": {"method": "r²SCAN", "program": "our DFT code", "energy_above_hull_meV_per_atom": 73, "magnetic_order": "antiferromagnetic", "kind_of_order_is_decided_in_this_method": false}, "notes_on_the_results": {"notes": ["No conductivity was calculated, since the Boltzmann equation needs every phonon to be real.", "There are imaginary modes at 1 of the 4 wavevectors that were calculated. The lowest calculated mode is 13i cm⁻¹ at M. It has 83% of its kinetic energy on Bi. Bi moves furthest. So in r²SCAN the crystal would distort at 0 K, but that functional can invent such a mode in a magnetic metal. In our test it gave a stable ferromagnet (hcp Co) a mode of about 250i cm⁻¹ in two codes, where PBEsol has a real one at 266 cm⁻¹.", "The remaining notes are on the crystal's structure and ground state.", "The magnetic order is undecided, since the lowest states are too close to rank with confidence.", "The Rh ions lie on a symmetry axis and, by a rough count from the net moment, may have their d level partly filled. Uniform strains that split it led to no clearly lower state, but no run started from a Jahn–Teller distortion that alternates from ion to ion. So r²SCAN could have missed a gap that needs such a distortion, or an order of the orbitals or charges."]}, "run_times": {"this_property": ["Our DFT code, r²SCAN single point, 79 runs (spin-polarised): from 19 s (18 atoms, 192 k-points) to 5.9 min (36 atoms, 216 k-points) on 16 vCPUs, summing to 2.8 h.", "phonopy, phonon spectrum and thermal properties from given force constants (18 atoms): 2 s on 4 vCPUs (Intel Xeon).", "phonopy, phonon density of states from given force constants (18 atoms): 2 s on 4 vCPUs (Intel Xeon).", "Together these used 46 vCPU-hours."]}}